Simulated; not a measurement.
{"formula": "SrCa3Se4", "space_group": "Cmmm", "property": "infrared spectrum", "method": {"name": "r²SCAN+rVV10, from the harmonic vibrations at Γ and the Born charges, with the response to a field in r²SCAN", "program": "dft", "known_error": "In our tests of r²SCAN on 200 measured infrared and Raman lines of 41 crystals, half of the frequencies were within 1.6% and nine in ten within 7%, soft ones worst, but no intensity was compared with a measurement."}, "notes": ["By symmetry, the optical modes are 2Ag + 2B1g + B2g + B3g, seen in Raman spectra alone; 4B1u + 5B2u + 5B3u, seen in infrared spectra alone; and Au, seen in neither.", "Only a few kinds of bond are examined in naming a mode's motion, so it may also stretch others.", "The lines are at their harmonic, transverse frequencies. Stability away from Γ wasn't calculated. Intensities are areas, averaged over directions and for a mole of the formula as it's written. A relative one has the largest as 100, and is null where symmetry forbids the line. Brackets give the direction of the field that is absorbed. Only the main shares of the kinetic energy are given.", "The remaining notes are on the crystal's structure and ground state.", "The gap in r²SCAN+rVV10 is typically 20 to 30% too narrow, by our tests."], "caution": "Some of these results are doubtful; see the notes after them.", "structure": {"cell": {"a": 8.481, "b": 11.99, "c": 4.239}, "sites": [["Sr", "2a", 0, 0, 0], ["Ca", "2b", 0.5, 0, 0], ["Ca", "4f", 0.25, 0.25, 0.5], ["Se", "4h", 0.2589, 0, 0.5], ["Se", "4i", 0, 0.2544, 0]], "relaxed_in": "r²SCAN+rVV10", "starting_structure": "a calculated one from the Alexandria database"}, "values": {"infrared_active_lines": 14, "strongest_line_cm-1": 172, "its_intensity_km_per_mol": 612, "total_intensity_km_per_mol": 2184, "highest_polar_longitudinal_frequency_cm-1": 262, "lines": [{"frequency_cm-1": 80, "symmetry": "B3u (∥ a)", "relative_intensity": 0, "raman_active": false, "kinetic_energy": "Se 62%, Sr 19%, Ca 19%"}, {"frequency_cm-1": 80, "symmetry": "B1u (∥ c)", "relative_intensity": 0, "raman_active": false, "kinetic_energy": "Se 62%, Sr 20%, Ca 18%"}, {"frequency_cm-1": 110, "symmetry": "B1g", "relative_intensity": null, "raman_active": true, "kinetic_energy": "Se 100%"}, {"frequency_cm-1": 112, "symmetry": "B3g", "relative_intensity": null, "raman_active": true, "kinetic_energy": "Se 100%"}, {"frequency_cm-1": 117, "symmetry": "B2u (∥ b)", "relative_intensity": 4, "raman_active": false, "kinetic_energy": "Se 51%, Sr 40%"}, {"frequency_cm-1": 132, "symmetry": "B2g", "relative_intensity": null, "raman_active": true, "kinetic_energy": "Se 100%", "motion": "stretches Sr–Se and Ca–Se"}, {"frequency_cm-1": 133, "symmetry": "B1u (∥ c)", "relative_intensity": 5, "raman_active": false, "kinetic_energy": "Sr 58%, Ca 26%, Se 16%", "motion": "stretches Sr–Se"}, {"frequency_cm-1": 134, "symmetry": "Ag", "relative_intensity": null, "raman_active": true, "kinetic_energy": "Se 100%", "motion": "stretches Sr–Se and Ca–Se"}, {"frequency_cm-1": 141, "symmetry": "B3u (∥ a)", "relative_intensity": 3, "raman_active": false, "kinetic_energy": "Ca 56%, Sr 32%", "motion": "stretches Sr–Se and Ca–Se"}, {"frequency_cm-1": 142, "symmetry": "B2u (∥ b)", "relative_intensity": 1, "raman_active": false, "kinetic_energy": "Ca 46%, Se 31%, Sr 23%", "motion": "stretches Sr–Se"}, {"frequency_cm-1": 145, "symmetry": "Au", "relative_intensity": null, "raman_active": false, "kinetic_energy": "Ca 100%", "motion": "stretches Ca–Se"}, {"frequency_cm-1": 153, "symmetry": "B1g", "relative_intensity": null, "raman_active": true, "kinetic_energy": "Se 100%"}, {"frequency_cm-1": 166, "symmetry": "Ag", "relative_intensity": null, "raman_active": true, "kinetic_energy": "Se 100%", "motion": "stretches Sr–Se and Ca–Se"}, {"frequency_cm-1": 169, "symmetry": "B3u (∥ a)", "relative_intensity": 96, "raman_active": false, "kinetic_energy": "Ca 67%, Se 31%", "motion": "stretches Ca–Se"}, {"frequency_cm-1": 170, "symmetry": "B1u (∥ c)", "relative_intensity": 77, "raman_active": false, "kinetic_energy": "Ca 70%, Se 30%", "motion": "stretches Ca–Se"}, {"frequency_cm-1": 172, "symmetry": "B2u (∥ b)", "relative_intensity": 100, "raman_active": false, "kinetic_energy": "Ca 72%, Se 27%", "motion": "stretches Ca–Se"}, {"frequency_cm-1": 179, "symmetry": "B3u (∥ a)", "relative_intensity": 11, "raman_active": false, "kinetic_energy": "Ca 47%, Se 32%, Sr 20%", "motion": "stretches Ca–Se and Sr–Se"}, {"frequency_cm-1": 188, "symmetry": "B1u (∥ c)", "relative_intensity": 38, "raman_active": false, "kinetic_energy": "Ca 63%, Se 32%", "motion": "stretches Ca–Se"}, {"frequency_cm-1": 191, "symmetry": "B2u (∥ b)", "relative_intensity": 10, "raman_active": false, "kinetic_energy": "Ca 55%, Se 30%", "motion": "stretches Ca–Se"}, {"frequency_cm-1": 239, "symmetry": "B3u (∥ a)", "relative_intensity": 8, "raman_active": false, "kinetic_energy": "Ca 89%", "motion": "stretches Ca–Se"}, {"frequency_cm-1": 243, "symmetry": "B2u (∥ b)", "relative_intensity": 4, "raman_active": false, "kinetic_energy": "Ca 94%", "motion": "stretches Ca–Se"}]}, "ground_state": {"method": "r²SCAN+rVV10", "program": "dft", "energy_above_hull_meV_per_atom": 12, "magnetic_order": "none"}, "notes_on_the_results": {"notes": ["The second strongest line, at 169 cm⁻¹, is 96% as strong as the strongest, so a small error could make them change places.", "The Born charges, as means over directions and each element's atoms, are 2.35 for Sr, 2.33 for Ca and −2.34 for Se."]}, "run_times": {"this_property": ["r²SCAN+rVV10 finite-difference Γ-point phonons with their ground state (8 atoms, 80 k-points): 50 s on 16 vCPUs (Intel Xeon).", "r²SCAN DFPT permittivity and Born charges with their ground state (8 atoms, 80 k-points, further k-points of its own for the field's response): 15 s on 16 vCPUs (AMD EPYC).", "Together these used 17 vCPU-minutes."]}}